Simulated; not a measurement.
{"formula": "FeSiP3O11", "space_group": "R-3c", "property": "relaxed structure and formation energy", "method": {"name": "r²SCAN+U (U = 2.5 eV on Fe)", "program": "dft", "known_error": "On oxides and halides with a U in our tests, it missed measured formation enthalpies by 0.03 eV per atom and volumes by 1% on average. Its competing phases and elements may have used any of our builds. Put on one zero, their energies agreed within 0.13 meV per atom in nine of ten, but about one magnetic run in fifty ended in another state."}, "notes": ["A learned potential took the relaxation's first steps, and DFT finished it. No distortion of lower symmetry was looked for, except any that an order of spins or orbitals brings, so the crystal may be unstable against one.", "The hull is built from a list of measured and predicted phases of these elements, in the same method. Most of those were relaxed by a learned potential and then loosely by DFT, which in a few left the potential's cell as it was.", "The energies of the metals with a U, and of O₂, F₂ and Cl₂, each have a shift that is fitted to measured formation enthalpies.", "A label such as O1 counts that element's sites, in the structure's order.", "Our list of phases has no other structure of this formula, so none was compared.", "In our tests on oxides, the gap in r²SCAN with a U missed measured ones by 0.5 eV on average, and was about as often too wide as too narrow.", "r²SCAN+U can choose the wrong magnetic order, or give one to a crystal that really has none."], "structure": {"cell": {"a": 8.326, "c": 39.23}, "sites": [["Fe", "12c", 0, 0, 0.158], ["Si", "12c", 0, 0, 0.0402], ["P", "36f", 0.0005, 0.2945, 0.2133], ["O", "6b", 0, 0, 0], ["O", "18e", 0.2101, 0, 0.25], ["O", "36f", 0.0434, 0.2016, 0.5534], ["O", "36f", 0.0771, 0.2199, 0.8719], ["O", "36f", 0.0898, 0.2256, 0.1887]], "relaxed_in": "r²SCAN+U (U = 2.5 eV on Fe)", "before_relaxation": {"source": "a measured one from the Crystallography Open Database", "space_group": "R-3c", "cell": {"a": 8.29, "c": 39.054}, "sites": [["Fe", "12c", 0, 0, 0.1572], ["Si", "12c", 0, 0, 0.0406], ["P", "36f", 0.0017, 0.2954, 0.2141], ["O", "6b", 0, 0, 0], ["O", "18e", 0.209, 0, 0.25], ["O", "36f", 0.046, 0.2, 0.5546], ["O", "36f", 0.074, 0.226, 0.8733], ["O", "36f", 0.088, 0.227, 0.1912]]}}, "values": {"formation_energy_eV_per_atom": -2.468, "energy_above_hull_meV_per_atom": 0, "band_gap_eV": 3.25, "gap_is_direct": false, "least_direct_gap_eV": 3.26, "density_g_per_cm3": 2.99, "volume_Å3_per_atom": 12.27, "magnetic_order": "antiferromagnetic", "kind_of_order_is_decided_in_this_method": true, "net_moment_μB_per_formula_unit": 0.0, "dimensions_of_bonding": 3, "is_polar": false, "nearest_neighbours_Å": {"P–O": 1.49, "Si–O": 1.58, "Fe–O": 1.99}, "neighbours": {"Fe": "6 O (3 at 1.99 and 3 at 2.03 Å) [FeO₆ octahedron]", "Si": "4 O (1 at 1.58 and 3 at 1.62 Å) [SiO₄ tetrahedron]", "P": "4 O at 1.49 to 1.60 Å", "O1": "2 Si at 1.58 Å (180° apart)", "O2": "2 P at 1.60 Å (128° apart)", "O3": "1 P at 1.58 Å and 1 Si at 1.62 Å (P–O–Si 136°)", "O4 and O5": "1 P at 1.49 to 1.50 Å and 1 Fe at 1.99 to 2.03 Å (P–O–Fe 135 to 143°)"}, "shortest_distances_of_other_pairs_Å": {"Si–Si": 3.15}, "lowest_mixture_of_other_formulas": [{"formula": "Si5O(PO4)6", "space_group": "R-3", "share_of_atoms": 0.45, "formation_energy_eV_per_atom": -2.706, "structure_is_from": "the Materials Project"}, {"formula": "Fe4(P2O7)3", "space_group": "P2_1/c", "share_of_atoms": 0.388, "formation_energy_eV_per_atom": -2.243, "structure_is_from": "the Materials Project"}, {"formula": "FeP3O9", "space_group": "Cc", "share_of_atoms": 0.163, "formation_energy_eV_per_atom": -2.302, "structure_is_from": "the Materials Project"}], "energy_above_that_mixture_meV_per_atom": -8}, "measured": ["Measured at an unlisted temperature: a = 8.290 Å and c = 39.054 Å (Elbouaanani et al., Journal of Solid State Chemistry 147, 565, 1999; COD 1520965). The relaxed volume is 1.3% larger. In the measured cell, the relaxed fractional coordinates put every atom within 0.10 Å of its measured place. One Fe atom's 6 nearest O in the measured crystal lie at a mean of 2.08 Å, and in the relaxed one the same atoms lie at a mean of 2.01 Å. Either the calculation or the measurement may be at fault, since published coordinates are often much less sure than the cell.", "Measured: volume 12.10 Å³/atom (diffraction)."], "notes_on_the_results": {"notes": ["Through its 6 O, Fe shares corners with 6 P. Through its 4 O, Si shares corners with 1 Si (Si–O–Si 180°) and 3 P. Through its 4 O, P shares corners with 2 Fe, 1 Si and 1 P (P–O–P 128°).", "The formation energy is relative to Fe's fitted energy, diamond Si, black P (measured enthalpies usually start from red P or else from white P, which lies higher) and O₂'s fitted energy.", "The relaxed crystal is itself among the listed phases, one from the Materials Project, and the Materials Project or the COD lists a sample in its space group.", "Occupations of the d shells' natural orbitals, out of 1 for each spin, with U = 2.5 eV on Fe: Fe, majority 0.99 × 5 and minority 0.21 × 2, 0.09, 0.07 × 2.", "The band gap is indirect, from Γ to the zone-boundary point k = (0, 0.5, 1). The least direct gap lies at Γ. Here k is in the reciprocal axes of the conventional cell."]}, "run_times": {"relaxation_and_ground_state": ["The learned potential PET-OMat, first guess at the structure, which DFT may not use (64 atoms): 33 s on 4 vCPUs (AMD EPYC).", "r²SCAN+U single point, 14 runs (spin-polarised): from 10 s (64 atoms, 16 k-points) to 37 s (64 atoms, 49 k-points) on 16 vCPUs (AMD EPYC), summing to 5.0 min.", "r²SCAN+U single point (64 atoms, 16 k-points, light settings): 16 s on 4 vCPUs (AMD EPYC).", "r²SCAN+U relaxation (64 atoms, 16 k-points, spin-polarised, 6 steps): 24 s on 16 vCPUs (AMD EPYC).", "r²SCAN+U single point with band energies, 2 runs (64 atoms, 49 k-points, spin-polarised): 44 s (bands at 8 k-points) and 73 s (bands at 27 k-points) on 16 vCPUs (AMD EPYC).", "Together these used 2.0 vCPU-hours."]}}